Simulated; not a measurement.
{"property": "core-level binding energies and their shifts (XPS)", "surface": "W(110), with half a layer of O in threefold hollows (2×1)", "species": "What this step leaves on the surface.", "step": "Dissociative adsorption, on W(110), with half a layer of O in threefold hollows (2×1): Hf(NMe₂)₄ dissociates at its bond to NMe₂", "equation": "Hf(NMe₂)₄ → Hf(NMe₂)₃* + NMe₂*", "notation": "A star marks what is bound to the surface. NMe₂ is dimethylamido.", "molecules": ["Hf(NMe₂)₄, tetrakis(dimethylamido)hafnium (TDMAH)"], "structure_from": "r²SCAN+rVV10 in our DFT code relaxed it, after a search with a learned potential. In that functional the step's energy is -3.62 eV, where a negative one is downhill. That doesn't show that the step occurs, and the product may have lower forms.", "series": ["Core levels after a step on several surfaces: Hf(NMe₂)₄ dissociates at its bond to NMe₂, changing the surface", "Core levels after a step on W(110), with half a layer of O in threefold hollows (2×1): M(NMe₂)₄ dissociates at its bond to NMe₂, changing the central atom M", "Core levels after a step on W(110), with half a layer of O in threefold hollows (2×1): HfL₄ dissociates at its bond to L, changing the ligand L"], "slab": "The slab was cut from the bulk crystal, with 4 atomic layers. The lowest 2 are held at the bulk's places. Here its cell has 64 W, 8 O, Hf, 8 C, 4 N and 24 H in all, on 1.13 nm², which makes 0.88 of the added species per nm².", "definition": "A binding energy is the energy that takes one electron out of that atom's core shell, with the other electrons relaxed and the nuclei held, as in the main line of an X-ray photoelectron spectrum (XPS). It counts from the Fermi level. For a shift from a gas, the clean face's work function is added. A shift is this line less the other, so that a positive one is a higher binding energy. Its initial-state part is the change in the depth of the shell's Kohn–Sham level without a hole, and its final-state part is the rest, which is negative where the hole is better screened. Satellites, multiplets and vibrations are left out.", "method": "Plane-wave PAW DFT in VASP 6.6.1, in r²SCAN, RPBE and PBEsol, all on that one structure, with a cutoff of 450 eV, real-space projectors, Gaussian smearing of 0.15 eV, a Γ-centred 3×3 mesh, and the Coulomb kernel cut off across the vacuum. The PAW files are W_sv_GW, O, Hf_sv_GW, C, N_GW and H. Each energy is the difference of two self-consistent total energies, with and without the hole (ΔSCF). The hole is spherical and has no spin, and the rest of the core is frozen. The runs have no spin. The electron goes to the Fermi level. Our own classical correction, for a charge and its mirror image with the calculated dipole, takes out the repulsion of the hole's periodic images. Charges are Bader's, from critic2, and count the hole's own. They're only a rough guide to a shift, since a hole makes its atom's basin swell, and the border between two atoms of one element moves easily. So a species' gain of Bader electrons overstates what the hole draws from the slab, most of all where its atom is bonded to the surface. A bond here is a distance within about 0.4 Å of the sum of two covalent radii.", "scale": "The calculation gives only differences, so each functional is made to match one measured line of each element, which no shift depends on: Hf 4f7/2 at 14.2 eV from the Fermi level in hafnium (as given by the X-Ray Data Booklet); N 1s at 405.52 eV in NH3 gas (as given by Jana and Herbert, 2023); C 1s at 290.84 eV in CH4 gas (as given by Wang and Chong, 2025); W 4f7/2 at 31.4 eV from the Fermi level in tungsten (as given by the X-Ray Data Booklet); O 1s at 539.9 eV in H2O gas (as given by Ozaki et al., 2016).", "known_errors": "Our lab check was on faces of metals, clean and with atoms or small molecules. r²SCAN missed 19 measured shifts of the substrate's own top atoms by 0.07 eV on average, or 20% of their mean size (RPBE by 0.06 eV and PBEsol by 0.06 eV), and by 0.1 at most, and had the right sign in 15 of the 15 of 0.2 eV or more. It missed 34 binding energies by 0.20 eV on average, or 0.05% (RPBE by 0.26 eV and PBEsol by 0.27 eV), and by 0.7 at most. In a change of those from one species or surface to another it missed by 0.29 eV, or 23% of the changes' mean size. That met our own marks. It had no case like this one, with such a species on this sort of substrate, so these values' errors may be larger. A transition metal's own line in a compound is less sure: r²SCAN missed 6 measured shifts of Ti, Cr, Fe and Co between gases by 0.45 eV on average, or 18% (HSE06 by 0.30 eV). The scale of Hf is set in a metallic crystal, and carries over to other materials less well. On such scales r²SCAN's binding energies of gases were off from measurements by -0.1 to +0.1 eV for Sn, -1.2 to -0.3 eV for Ti, -1.1 to -0.3 eV for Cr, +0.3 to +0.4 eV for Fe and +0.2 to +0.9 eV for Co (at most 0.3%), and no other element was tested. A distance between such a line and another element's has that error too, and shifts between like compounds should be surer. On the molecules by which we chose the PAW files, r²SCAN's shifts differed on average from those of all-electron PySCF, whose whole core relaxes, by 0.04 eV for Hf (2%; 3 molecules; 0.25 eV in the final-state part alone), 0.04 eV for N (1%; 8 molecules; 0.02 eV in the final-state part alone), 0.05 eV for C (1%; 10 molecules; 0.03 eV in the final-state part alone), 0.07 eV for W (1%; 4 molecules; 0.03 eV in the final-state part alone) and 0.03 eV for O (2%; 8 molecules; 0.05 eV in the final-state part alone). In tests on Al, Cu or Ru, a line moved by 0.02 eV on average and 0.07 at most with the holes twice as far apart, at the same coverage (6 holes, in PBEsol); by 0.01 eV on average and 0.02 at most with a finer k-mesh (6 holes, in PBEsol); by 0.04 eV on average and 0.14 at most with a cutoff of 600 eV and exact projectors (6 holes, in r²SCAN). At the top of a tall species the holes' distance moved one by 0.11 eV. No thicker slab of a metal was tested. No shift of a surface species from a free molecule was checked against measurements, and such a one also has the error of the face's vacuum level. The lines are for this coverage, and include the field of the species in the other cells. In three PBEsol tests outside metals, a quarter of the coverage moved a line by 0.14 to 0.37 eV, or 14 to 27% of the species' change to the vacuum level. A line also depends on its structure: bonds 0.02 Å shorter moved one molecule's Hf 4f by 0.22 eV.", "substrate": {"about": "Its own lines are of a hole in a supercell of 64 atoms of the bulk crystal, at the slab's calculated lattice. The scales' crystals have lattices of their own, so even a pure metal's line can differ a little from the one that sets its scale.", "binding_energy_eV": {"W 4f7/2": {"r²SCAN": 31.39, "RPBE": 31.39, "PBEsol": 31.39}}, "clean_face's_work_function_eV": {"r²SCAN": 5.08, "RPBE": 4.87, "PBEsol": 5.15}, "work_function_with_the_species_in_r²SCAN_eV": 3.63}, "lines": [{"line": "Hf 4f7/2", "atom": "Hf1", "which_is": "Hf in C6H18HfN3, bonded to 3 N, and to 2 O of the surface", "atoms_like_it_with_itself": 1, "bond_lengths_ang": {"N": [2.04, 2.04, 2.17], "surface O": [2.07, 2.22]}, "height_over_the_clean_face's_outermost_heavy_atom_ang": 1.7, "binding_energy_eV": {"r²SCAN": 15.62, "RPBE": 15.49, "PBEsol": 15.32}, "shifts": [{"from": "free Hf(NMe2)4's Hf bonded to 4 N", "eV": {"r²SCAN": 0.51, "RPBE": 0.36, "PBEsol": 0.55}, "initial-state_part_in_r²SCAN_eV": 2.4, "final-state_part_in_r²SCAN_eV": -1.89}], "in_r²SCAN": {"bader_charge_without_and_with_the_hole_e": [2.38, 2.28], "species'_gain_of_bader_electrons_with_the_hole": 0.82, "correction_for_the_hole's_images_already_included_eV": -0.02}}, {"line": "N 1s", "atom": "N2", "which_is": "N in C2H6N, bonded to 2 C, and to 2 W of the surface", "atoms_like_it_with_itself": 1, "bond_lengths_ang": {"C": [1.46, 1.48], "surface W": [2.15, 2.23]}, "height_over_the_clean_face's_outermost_heavy_atom_ang": 0.7, "binding_energy_eV": {"r²SCAN": 398.47, "RPBE": 398.56, "PBEsol": 398.71}, "shifts": [{"from": "free Hf(NMe2)4's N bonded to 2 C and Hf", "eV": {"r²SCAN": 0.59, "RPBE": 0.53, "PBEsol": 0.73}, "initial-state_part_in_r²SCAN_eV": 2.93, "final-state_part_in_r²SCAN_eV": -2.34}], "in_r²SCAN": {"bader_charge_without_and_with_the_hole_e": [-1.2, -1.18], "species'_gain_of_bader_electrons_with_the_hole": 0.58, "correction_for_the_hole's_images_already_included_eV": -0.01}}, {"line": "C 1s", "atom": "C3", "which_is": "C in C2H6N, bonded to 3 H and N", "atoms_like_it_with_itself": 2, "bond_lengths_ang": {"H": [1.09, 1.1, 1.1], "N": [1.48]}, "height_over_the_clean_face's_outermost_heavy_atom_ang": 1.7, "binding_energy_eV": {"r²SCAN": 285.24, "RPBE": 285.26, "PBEsol": 285.21}, "shifts": [{"from": "free Hf(NMe2)4's C bonded to 3 H and N (the mean of 8 such atoms, at 290.92 eV in r²SCAN, which lie from 290.85 to 290.98)", "eV": {"r²SCAN": -0.59, "RPBE": -0.7, "PBEsol": -0.53}, "initial-state_part_in_r²SCAN_eV": 1.61, "final-state_part_in_r²SCAN_eV": -2.2}], "in_r²SCAN": {"bader_charge_without_and_with_the_hole_e": [0.32, -0.78], "species'_gain_of_bader_electrons_with_the_hole": 0.5, "range_of_the_like_atoms'_initial-state_shifts_from_this_one_eV": [0.0, 0.17], "correction_for_the_hole's_images_already_included_eV": -0.02}}, {"line": "N 1s", "atom": "N4", "which_is": "N in C6H18HfN3, bonded to 2 C and Hf, and to W of the surface", "atoms_like_it_with_itself": 1, "bond_lengths_ang": {"C": [1.47, 1.48], "Hf": [2.17], "surface W": [2.41]}, "height_over_the_clean_face's_outermost_heavy_atom_ang": 1.4, "binding_energy_eV": {"r²SCAN": 398.31, "RPBE": 398.38, "PBEsol": 398.5}, "shifts": [{"from": "free Hf(NMe2)4's N bonded to 2 C and Hf", "eV": {"r²SCAN": 0.43, "RPBE": 0.35, "PBEsol": 0.52}, "initial-state_part_in_r²SCAN_eV": 2.65, "final-state_part_in_r²SCAN_eV": -2.22}], "in_r²SCAN": {"bader_charge_without_and_with_the_hole_e": [-1.28, -1.2], "species'_gain_of_bader_electrons_with_the_hole": 0.51, "correction_for_the_hole's_images_already_included_eV": -0.03}}, {"line": "N 1s", "atom": "N5", "which_is": "N in C6H18HfN3, bonded to 2 C and Hf", "atoms_like_it_with_itself": 2, "bond_lengths_ang": {"C": [1.45, 1.45], "Hf": [2.04]}, "height_over_the_clean_face's_outermost_heavy_atom_ang": 3.0, "doubt": "With a hole in every cell the work function is under 2 eV, so the species probably draws too many electrons. In one such test, putting the holes twice as far apart cut those by 30%, and the line by 0.11 eV.", "binding_energy_eV": {"r²SCAN": 398.01, "RPBE": 398.06, "PBEsol": 398.17}, "shifts": [{"from": "free Hf(NMe2)4's N bonded to 2 C and Hf", "eV": {"r²SCAN": 0.13, "RPBE": 0.03, "PBEsol": 0.19}, "initial-state_part_in_r²SCAN_eV": 1.61, "final-state_part_in_r²SCAN_eV": -1.48}], "in_r²SCAN": {"bader_charge_without_and_with_the_hole_e": [-1.3, -1.19], "species'_gain_of_bader_electrons_with_the_hole": 0.5, "range_of_the_like_atoms'_initial-state_shifts_from_this_one_eV": [0.0, 0.08], "correction_for_the_hole's_images_already_included_eV": -0.14}}, {"line": "C 1s", "atom": "C6", "which_is": "C in C6H18HfN3, bonded to 3 H and N", "atoms_like_it_with_itself": 6, "bond_lengths_ang": {"H": [1.09, 1.09, 1.1], "N": [1.47]}, "height_over_the_clean_face's_outermost_heavy_atom_ang": 2.1, "binding_energy_eV": {"r²SCAN": 285.3, "RPBE": 285.33, "PBEsol": 285.26}, "shifts": [{"from": "free Hf(NMe2)4's C bonded to 3 H and N (the mean of 8 such atoms, at 290.92 eV in r²SCAN, which lie from 290.85 to 290.98)", "eV": {"r²SCAN": -0.53, "RPBE": -0.64, "PBEsol": -0.48}, "initial-state_part_in_r²SCAN_eV": 1.36, "final-state_part_in_r²SCAN_eV": -1.89}], "in_r²SCAN": {"bader_charge_without_and_with_the_hole_e": [0.3, -0.8], "species'_gain_of_bader_electrons_with_the_hole": 0.45, "range_of_the_like_atoms'_initial-state_shifts_from_this_one_eV": [-0.18, 0.23], "correction_for_the_hole's_images_already_included_eV": -0.05}}, {"line": "W 4f7/2", "atom": "W7", "which_is": "surface W bonded to O and 10 W, and to N of the species", "atoms_like_it_with_itself": 2, "bond_lengths_ang": {"O": [2.21], "W": "2.61 to 3.35", "species N": [2.41]}, "height_over_the_clean_face's_outermost_heavy_atom_ang": -1.0, "binding_energy_eV": {"r²SCAN": 31.53, "RPBE": 31.52, "PBEsol": 31.52}, "shifts": [{"from": "the substrate's own line", "eV": {"r²SCAN": 0.14, "RPBE": 0.13, "PBEsol": 0.13}, "initial-state_part_in_r²SCAN_eV": 0.33, "final-state_part_in_r²SCAN_eV": -0.19}], "in_r²SCAN": {"bader_charge_without_and_with_the_hole_e": [0.45, -0.12], "correction_for_the_hole's_images_already_included_eV": 0.0}}, {"line": "O 1s", "atom": "O8", "which_is": "surface O bonded to 3 W, and to Hf of the species", "atoms_like_it_with_itself": 2, "bond_lengths_ang": {"W": [2.05, 2.09, 2.21], "species Hf": [2.22]}, "height_over_the_clean_face's_outermost_heavy_atom_ang": 0.1, "binding_energy_eV": {"r²SCAN": 531.09, "RPBE": 531.13, "PBEsol": 531.35}, "in_r²SCAN": {"bader_charge_without_and_with_the_hole_e": [-1.24, -0.82], "range_of_the_like_atoms'_initial-state_shifts_from_this_one_eV": [0.0, 0.28], "correction_for_the_hole's_images_already_included_eV": 0.0}}, {"line": "W 4f7/2", "atom": "W9", "which_is": "surface W bonded to 2 O and 10 W, and to N of the species", "atoms_like_it_with_itself": 1, "bond_lengths_ang": {"O": [2.06, 2.11], "W": "2.59 to 3.26", "species N": [2.23]}, "height_over_the_clean_face's_outermost_heavy_atom_ang": -1.0, "binding_energy_eV": {"r²SCAN": 31.9, "RPBE": 31.88, "PBEsol": 31.87}, "shifts": [{"from": "the substrate's own line", "eV": {"r²SCAN": 0.51, "RPBE": 0.49, "PBEsol": 0.48}, "initial-state_part_in_r²SCAN_eV": 0.57, "final-state_part_in_r²SCAN_eV": -0.06}], "in_r²SCAN": {"bader_charge_without_and_with_the_hole_e": [0.85, 0.31], "correction_for_the_hole's_images_already_included_eV": 0.0}}], "agreement_of_the_functionals": {"shifts_whose_sign_they_agree_on": 7, "shifts_whose_sign_they_disagree_on": 0, "other_shifts_within_0.1_eV_of_zero_in_one_or_more": 1, "their_mean_span": "0.14 eV, or 32% of the shifts' mean size"}, "clean_face's_top_atoms'_binding_energies_in_r²SCAN_eV": ["O bonded to 3 W, 0.0 Å deep: 530.49", "W bonded to 2 O and 10 W, 1.1 Å deep: 31.77", "W bonded to O and 10 W, 1.2 Å deep: 31.50", "W bonded to 14 W, 3.4 Å deep: 31.40"], "structure": {"about": "In Å, with z along the outward normal. The atoms with lines are numbered, and the rest of the species and the slab's nearest atoms follow.", "cell_ang": [[10.951, 0.0, 0.0], [-3.65, 10.325, 0.0], [0.0, 0.0, 23.0]], "atoms": ["Hf1 0.00 0.00 0.00", "N2 3.72 -1.86 -1.02", "C3 3.91 -2.96 -0.05", "N4 -2.02 0.73 -0.33", "N5 -0.28 -1.57 1.27", "C6 -3.00 -0.12 0.36", "W7 -1.55 0.64 -2.70", "O8 0.13 1.54 -1.59", "W9 2.31 -2.00 -2.74", "C 3.70 -0.65 -0.20", "H 4.69 -0.43 0.20", "H 3.34 0.23 -0.76", "H 3.00 -0.77 0.63", "H 3.98 -3.94 -0.53", "H 3.07 -2.99 0.66", "H 4.85 -2.80 0.50", "C -0.80 -1.32 2.60", "C -0.15 -3.00 1.03", "H -0.15 -1.74 3.37", "H -0.89 -0.24 2.79", "H -1.80 -1.77 2.73", "H 0.33 -3.19 0.07", "H -1.13 -3.50 1.03", "H 0.46 -3.47 1.82", "C 1.79 0.80 2.40", "N 1.06 1.25 1.22", "C 1.32 2.66 1.01", "H 1.66 -0.27 2.56", "H 1.46 1.34 3.30", "H 2.87 1.00 2.29", "H 0.75 3.06 0.17", "H 1.06 3.24 1.90", "H 2.39 2.85 0.80", "C -2.22 2.09 0.19", "H -1.44 2.77 -0.13", "H -3.19 2.49 -0.14", "H -2.23 2.07 1.29", "H -2.92 -1.16 0.06", "H -2.84 -0.06 1.44", "H -4.02 0.22 0.16", "W 1.37 0.59 -2.90", "O 0.94 -1.07 -1.50", "W 0.46 3.15 -2.88", "O 1.76 -3.74 -1.69", "W 4.90 -1.96 -2.81", "O -0.90 4.10 -1.73", "W 3.98 0.74 -2.94", "O -4.58 -1.08 -1.69", "W 3.17 -4.60 -2.89", "W -4.15 0.56 -2.88", "O -5.48 1.52 -1.71", "W -0.57 -1.85 -2.89", "W -2.39 3.29 -2.93", "W 3.17 -0.69 -5.09", "W -2.30 -0.67 -5.08", "W 1.33 -3.26 -5.07", "W -0.47 1.90 -5.05", "W -3.20 -2.00 -2.85", "W 5.82 -4.47 -2.92", "W -3.20 1.90 -5.08", "W 0.34 -4.46 -2.92", "O 7.25 -3.67 -1.70", "W 4.07 -3.25 -5.10", "W 0.43 -0.68 -5.05"]}, "run_times": ["the ground state of a slab in VASP, in PBEsol and then RPBE and then r²SCAN (109 atoms): 9,317 s on 16 vCPUs (AMD EPYC).", "a core hole of a slab in VASP, in PBEsol and then RPBE and then r²SCAN, 9 runs (109 atoms): 5,782 to 10,369 s each on 16 vCPUs (AMD EPYC, Intel Xeon)."]}